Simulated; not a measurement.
{"material": "Fm-3m NiSi₂(110) on P6₃/mmc Ti₂InN(0001)", "family": "joints between two conductors", "design": {"substrate": "Ti2InN", "film": "NiSi2", "fit": 1}, "method": "One abrupt interface between two stoichiometric slabs in vacuum, at 0 K, with the film strained to the substrate. Indices are on the axes of each space group's standard setting. Each crystal was relaxed beforehand in r²SCAN+rVV10 in VASP. The learned potential PET-MAD ranked its faces and endings, and with D3 chose the arrangement, and but for magnetic metals and some other magnets set the film's thinning and inner displacements and each slab's far face, which DFT holds as they are. r²SCAN+rVV10 in our DFT code (PAW, 480 eV, dipole correction) relaxed up to 6 Å on each side of the interface, and the same atoms of each slab alone, for up to three pairs of endings. The values are those of the pair with the highest work of separation less the cost of its two cuts, which is the potential's less what the bare slabs gain in DFT.", "check_against_measurements": {"summary": "The works were compared with published values for 30 pairs. The 6 pairs of solid elements, whose values rest on estimated surface energies, were 0.27 J/m² off (root mean square), but the 24 of a metal on a carbide, nitride or boride, mostly measured as liquid drops and then raised by 28% (the median by which the solid metals' calculated surface energies exceed their liquids' measured surface tensions), were 1.3 J/m² too high on average, and their differences hardly beat predicting none (1.15 against 1.26 J/m²). The work functions of 41 faces, nearly all of elements, were 0.31 eV off, and 0.11 eV too low on average. Works between other compounds, and the distance, are unchecked. About a fifth of the library was added after this comparison: most of its magnets, ordered alloys and semimetals, every crystal of over 24 atoms, and those with Pr, Nd or a noble gas.", "properties": {"work of separation": {"bar": "missed, with an error in a change of 1.18 J/m², against a bar of 0.45 and 1.44 for predicting no change", "least_change_taken_as_resolved": "1.45 J/m²"}, "contact potential": {"bar": "missed, with an error in a change of 0.41 eV, against a bar of 0.30 and 0.82 for predicting no change", "least_change_taken_as_resolved": "0.45 eV"}}}, "warnings": ["Nothing tests whether the two crystals would react, or whether this interface could be grown. Other faces, endings or oxygen contents can give very different values."], "substrate": {"formula": "Ti2InN", "space_group": "P6_3/mmc", "lattice_lengths_A": [3.065, 3.065, 13.999], "face": "(0001)", "cells_in_the_ending": 1, "outer_planes_before_relaxing": "Ti, N at 1.1 Å, Ti at 2.2 Å", "bare_work_function_eV": 4.87}, "film": {"formula": "NiSi2", "space_group": "Fm-3m", "lattice_lengths_A": [5.375, 5.375, 5.375], "face": "(110)", "cells_in_the_ending": 1, "outer_planes_before_relaxing": "NiSi₂, NiSi₂ at 1.9 Å", "note": "The lattice lengths are the unstrained crystal's, and the bare levels the strained film's.", "bare_work_function_eV": 4.7}, "fit": "4 cells of NiSi₂(110) on 10 of Ti₂InN(0001), with [001] along [1-100], in 81.4 Å² and 164 atoms; the film is strained by +0.8% and −1.2% in the plane and +0.4% along its normal", "values": {"work_of_separation_J_per_m2": 4.34, "shortest_distance_across_A": 2.41, "contact_potential_eV": -0.17}, "standard_errors": {}, "definitions": {"work_of_separation_J_per_m2": "The energy to part the interface into two relaxed slabs, with the film still strained.", "shortest_distance_across_A": "The shortest distance between an atom of the substrate and one of the film.", "contact_potential_eV": "The film's work function less the substrate's, on the bare faces that join."}, "search": ["the learned potential PET-MAD, with D3's dispersion, relaxed 32 placings of 2 pairs of endings, and has a work of separation of 4.72 J/m² for this one", "Ti₂InN ends, before relaxing and in one cell of its face, in Ti, N at 1.1 Å, Ti at 2.2 Å", "NiSi₂ ends, before relaxing and in one cell of its face, in NiSi₂, NiSi₂ at 1.9 Å"], "other_endings": [], "bonding": "shortest distance across 2.41 Å (Ni–Ti, the film's atom first); contacts within 1.17 times their covalent radii and 0.7 Å of both atoms' shortest: Ni–Ti 9.8 per nm² at 2.41–3.30 Å, Si–Ti 27.0 per nm² at 2.54–3.05 Å", "structure": {"cell_A": [[0.0, 5.309, 0.0], [-15.325, 0.0, 0.0], [0.0, 0.0, 38.4]], "symbols": "In Ti N Ti In Ti N Ti In Ti N Ti In Ti N Ti In Ti N Ti In Ti N Ti In Ti N Ti In Ti N Ti In Ti N Ti In Ti N Ti In Ti N Ti In Ti N Ti In Ti N Ti In Ti N Ti In Ti N Ti In Ti N Ti In Ti N Ti In Ti N Ti In Ti N Ti In Ti N Ti Ni Si Si Ni Si Si Ni Si Si Ni Si Si Ni Si Si Ni Si Si Ni Si Si Ni Si Si Ni Si Si Ni Si Si Ni Si Si Ni Si Si Ni Si Si Ni Si Si Ni Si Si Ni Si Si Ni Si Si Ni Si Si Ni Si Si Ni Si Si Ni Si Si Ni Si Si Ni Si Si Ni Si Si Ni Si Si Ni Si Si Ni Si Si Ni Si Si", "substrate_atoms": 80, "positions_from_the_learned_potential_A": [[-12.27, 1.76, 6.61], [-10.73, 0.88, 9.06], [-12.26, 5.31, 10.17], [-12.26, 1.77, 11.27], [-10.73, 0.88, 13.63], [-12.28, 1.76, 16.02], [-12.27, 0.02, 17.15], [-10.74, 0.9, 18.28], [-13.8, 4.41, 6.61], [-12.26, 3.53, 9.06], [-13.8, 2.65, 10.17], [-13.8, 4.42, 11.27], [-12.26, 3.54, 13.63], [-13.79, 4.43, 16.05], [-13.79, 2.64, 17.15], [-12.2, 3.51, 18.22], [-9.2, 1.76, 6.61], [-7.67, 0.88, 9.06], [-9.2, 5.31, 10.17], [-9.2, 1.77, 11.27], [-7.66, 0.88, 13.63], [-9.22, 1.76, 15.96], [-9.21, 0.01, 17.06], [-7.67, 0.86, 18.11], [-10.74, 4.41, 6.61], [-9.2, 3.53, 9.06], [-10.73, 2.65, 10.17], [-10.73, 4.42, 11.27], [-9.19, 3.54, 13.63], [-10.75, 4.43, 16.0], [-10.72, 2.63, 17.08], [-9.12, 3.54, 18.11], [-6.14, 1.76, 6.61], [-4.6, 0.88, 9.06], [-6.13, 5.31, 10.17], [-6.13, 1.77, 11.27], [-4.6, 0.88, 13.63], [-6.13, 1.78, 15.94], [-6.13, 0.01, 17.0], [-4.59, 0.86, 18.11], [-7.67, 4.41, 6.61], [-6.13, 3.53, 9.06], [-7.67, 2.65, 10.17], [-7.67, 4.42, 11.27], [-6.13, 3.54, 13.63], [-7.66, 4.42, 15.93], [-7.64, 2.66, 17.01], [-6.13, 3.62, 18.2], [-3.07, 1.76, 6.61], [-1.54, 0.88, 9.06], [-3.07, 5.31, 10.17], [-3.07, 1.77, 11.27], [-1.53, 0.88, 13.63], [-3.04, 1.76, 15.96], [-3.05, 0.01, 17.06], [-1.53, 0.9, 18.28], [-4.61, 4.41, 6.61], [-3.07, 3.53, 9.06], [-4.6, 2.65, 10.17], [-4.6, 4.42, 11.27], [-3.06, 3.54, 13.63], [-4.59, 4.42, 15.93], [-4.63, 2.66, 17.01], [-3.15, 3.53, 18.11], [-0.01, 1.76, 6.61], [-13.8, 0.88, 9.06], [-0.0, 5.31, 10.17], [-0.0, 1.77, 11.27], [-13.79, 0.88, 13.63], [-15.31, 1.76, 16.02], [-15.32, 0.02, 17.15], [-13.8, 0.92, 18.37], [-1.54, 4.41, 6.61], [-0.0, 3.53, 9.06], [-1.54, 2.65, 10.17], [-1.54, 4.42, 11.27], [-0.0, 3.54, 13.63], [-1.51, 4.43, 16.0], [-1.55, 2.63, 17.08], [-0.06, 3.52, 18.21], [-6.13, 3.31, 31.68], [-8.04, 4.7, 31.79], [-8.04, 1.91, 31.79], [-8.05, 0.65, 29.74], [-6.13, 1.97, 29.89], [-6.13, 4.64, 29.89], [-6.13, 3.3, 27.94], [-8.05, 4.61, 27.93], [-8.05, 1.99, 27.93], [-8.05, 0.65, 26.05], [-6.13, 1.97, 26.05], [-6.13, 4.63, 26.05], [-6.13, 3.29, 24.18], [-8.05, 4.61, 24.14], [-8.06, 1.96, 24.13], [-8.1, 0.59, 22.23], [-6.13, 1.86, 22.34], [-6.13, 4.58, 22.24], [-6.13, 3.11, 20.56], [-7.96, 4.61, 20.21], [-8.17, 2.0, 20.29], [-9.96, 3.31, 31.68], [-11.87, 4.7, 31.79], [-11.87, 1.91, 31.79], [-11.88, 0.65, 29.74], [-9.96, 1.97, 29.89], [-9.96, 4.64, 29.89], [-9.96, 3.3, 27.94], [-11.88, 4.61, 27.93], [-11.88, 1.99, 27.93], [-11.88, 0.65, 26.05], [-9.96, 1.97, 26.05], [-9.96, 4.63, 26.05], [-9.96, 3.3, 24.17], [-11.87, 4.63, 24.16], [-11.89, 2.01, 24.18], [-11.92, 0.7, 22.32], [-9.98, 1.99, 22.24], [-10.01, 4.63, 22.25], [-10.11, 3.33, 20.39], [-11.9, 4.8, 20.37], [-11.97, 1.98, 20.35], [-13.79, 3.31, 31.68], [-0.38, 4.7, 31.79], [-0.38, 1.91, 31.79], [-0.38, 0.65, 29.74], [-13.79, 1.97, 29.89], [-13.79, 4.64, 29.89], [-13.79, 3.3, 27.94], [-0.38, 4.61, 27.93], [-0.39, 1.99, 27.93], [-0.39, 0.65, 26.05], [-13.79, 1.97, 26.05], [-13.79, 4.63, 26.05], [-13.8, 3.33, 24.18], [-0.39, 4.63, 24.16], [-0.38, 2.01, 24.18], [-0.35, 0.7, 22.32], [-13.79, 2.05, 22.26], [-13.79, 4.66, 22.27], [-13.79, 3.39, 20.38], [-0.36, 4.8, 20.37], [-0.29, 1.98, 20.35], [-2.3, 3.31, 31.68], [-4.21, 4.7, 31.79], [-4.21, 1.91, 31.79], [-4.22, 0.65, 29.74], [-2.3, 1.97, 29.89], [-2.3, 4.64, 29.89], [-2.3, 3.3, 27.94], [-4.22, 4.61, 27.93], [-4.22, 1.99, 27.93], [-4.22, 0.65, 26.05], [-2.3, 1.97, 26.05], [-2.3, 4.63, 26.05], [-2.3, 3.3, 24.17], [-4.21, 4.61, 24.14], [-4.21, 1.96, 24.13], [-4.17, 0.59, 22.23], [-2.29, 1.99, 22.24], [-2.25, 4.63, 22.25], [-2.15, 3.33, 20.39], [-4.3, 4.61, 20.21], [-4.09, 2.0, 20.3]], "relaxed_positions_A": [[-12.27, 1.76, 6.61], [-10.73, 0.88, 9.06], [-12.26, 5.31, 10.17], [-12.26, 1.77, 11.27], [-10.73, 0.88, 13.63], [-12.27, 1.74, 16.04], [-12.27, -0.01, 17.16], [-10.75, 0.85, 18.36], [-13.8, 4.41, 6.61], [-12.26, 3.53, 9.06], [-13.8, 2.65, 10.17], [-13.8, 4.42, 11.27], [-12.26, 3.54, 13.63], [-13.79, 4.41, 16.07], [-13.79, 2.62, 17.17], [-12.22, 3.48, 18.27], [-9.2, 1.76, 6.61], [-7.67, 0.88, 9.06], [-9.2, 5.31, 10.17], [-9.2, 1.77, 11.27], [-7.66, 0.88, 13.63], [-9.23, 1.73, 15.98], [-9.21, -0.03, 17.09], [-7.7, 0.84, 18.15], [-10.74, 4.41, 6.61], [-9.2, 3.53, 9.06], [-10.73, 2.65, 10.17], [-10.73, 4.42, 11.27], [-9.19, 3.54, 13.63], [-10.74, 4.42, 16.02], [-10.72, 2.62, 17.11], [-9.14, 3.5, 18.18], [-6.14, 1.76, 6.61], [-4.6, 0.88, 9.06], [-6.13, 5.31, 10.17], [-6.13, 1.77, 11.27], [-4.6, 0.88, 13.63], [-6.13, 1.76, 16.0], [-6.13, -0.02, 17.08], [-4.56, 0.84, 18.15], [-7.67, 4.41, 6.61], [-6.13, 3.53, 9.06], [-7.67, 2.65, 10.17], [-7.67, 4.42, 11.27], [-6.13, 3.54, 13.63], [-7.66, 4.4, 15.96], [-7.65, 2.64, 17.05], [-6.13, 3.57, 18.27], [-3.07, 1.76, 6.61], [-1.54, 0.88, 9.06], [-3.07, 5.31, 10.17], [-3.07, 1.77, 11.27], [-1.53, 0.88, 13.63], [-3.04, 1.73, 15.99], [-3.05, -0.03, 17.09], [-1.51, 0.85, 18.36], [-4.61, 4.41, 6.61], [-3.07, 3.53, 9.06], [-4.6, 2.65, 10.17], [-4.6, 4.42, 11.27], [-3.06, 3.54, 13.63], [-4.6, 4.4, 15.96], [-4.61, 2.64, 17.05], [-3.12, 3.5, 18.18], [-0.01, 1.76, 6.61], [-13.8, 0.88, 9.06], [-0.0, 5.31, 10.17], [-0.0, 1.77, 11.27], [-13.79, 0.88, 13.63], [-15.31, 1.74, 16.04], [-15.32, -0.01, 17.16], [-13.79, 0.87, 18.42], [-1.54, 4.41, 6.61], [-0.0, 3.53, 9.06], [-1.54, 2.65, 10.17], [-1.54, 4.42, 11.27], [0.0, 3.54, 13.63], [-1.52, 4.42, 16.02], [-1.54, 2.62, 17.11], [-0.05, 3.48, 18.27], [-6.13, 3.38, 31.8], [-8.04, 4.78, 31.91], [-8.04, 1.98, 31.91], [-8.05, 0.73, 29.86], [-6.13, 2.04, 30.01], [-6.13, 4.72, 30.01], [-6.13, 3.38, 28.06], [-8.05, 4.69, 28.05], [-8.05, 2.07, 28.05], [-8.05, 0.72, 26.17], [-6.13, 2.05, 26.17], [-6.13, 4.71, 26.17], [-6.13, 3.38, 24.3], [-8.06, 4.7, 24.23], [-8.06, 2.03, 24.22], [-8.09, 0.68, 22.3], [-6.13, 1.96, 22.43], [-6.13, 4.66, 22.34], [-6.13, 3.22, 20.65], [-7.98, 4.66, 20.29], [-8.15, 2.05, 20.33], [-9.96, 3.38, 31.8], [-11.87, 4.78, 31.91], [-11.87, 1.98, 31.91], [-11.88, 0.73, 29.86], [-9.96, 2.04, 30.01], [-9.96, 4.72, 30.01], [-9.96, 3.38, 28.06], [-11.88, 4.69, 28.05], [-11.88, 2.07, 28.05], [-11.88, 0.72, 26.17], [-9.96, 2.05, 26.17], [-9.96, 4.71, 26.17], [-9.97, 3.37, 24.28], [-11.88, 4.72, 24.26], [-11.89, 2.07, 24.28], [-11.92, 0.77, 22.41], [-9.98, 2.08, 22.31], [-10.01, 4.7, 22.33], [-10.1, 3.43, 20.47], [-11.91, 4.87, 20.43], [-11.95, 2.0, 20.4], [-13.79, 3.38, 31.8], [-0.38, 4.78, 31.91], [-0.38, 1.98, 31.91], [-0.38, 0.73, 29.86], [-13.79, 2.04, 30.01], [-13.79, 4.72, 30.01], [-13.79, 3.38, 28.06], [-0.38, 4.69, 28.05], [-0.39, 2.07, 28.05], [-0.38, 0.72, 26.17], [-13.79, 2.05, 26.17], [-13.79, 4.71, 26.17], [-13.79, 3.4, 24.3], [-0.39, 4.72, 24.26], [-0.38, 2.07, 24.28], [-0.34, 0.77, 22.41], [-13.79, 2.13, 22.34], [-13.79, 4.72, 22.36], [-13.79, 3.46, 20.46], [-0.35, 4.87, 20.43], [-0.31, 2.0, 20.4], [-2.3, 3.38, 31.8], [-4.21, 4.78, 31.91], [-4.21, 1.98, 31.91], [-4.21, 0.73, 29.86], [-2.3, 2.04, 30.01], [-2.3, 4.72, 30.01], [-2.3, 3.38, 28.06], [-4.22, 4.69, 28.05], [-4.22, 2.07, 28.05], [-4.22, 0.72, 26.17], [-2.3, 2.05, 26.17], [-2.3, 4.71, 26.17], [-2.3, 3.37, 24.28], [-4.21, 4.7, 24.23], [-4.21, 2.03, 24.22], [-4.17, 0.68, 22.3], [-2.28, 2.08, 22.31], [-2.25, 4.71, 22.33], [-2.17, 3.43, 20.47], [-4.29, 4.66, 20.29], [-4.12, 2.05, 20.33]], "largest_force_eV_per_A": 0.02}, "run_times": ["structure search with the learned potential PET-MAD and D3 (164 atoms): 189 s on 16 vCPUs (Intel Xeon).", "r²SCAN+rVV10 relaxation of a slab in our DFT code, 3 runs (80 to 164 atoms): 83 to 815 s each on 16 vCPUs (Intel Xeon).", "r²SCAN+rVV10 single point of a slab in our DFT code, 3 runs (80 to 164 atoms): 36 to 298 s each on 16 vCPUs (Intel Xeon)."]}